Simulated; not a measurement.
{"material": "amorphous Zn₅₂In₄₈ oxide", "family": "amorphous oxide semiconductors", "design": {"base": "In", "second": "Zn", "second_percent": 52, "third": null, "third_percent": 0, "fourth": null, "fourth_percent": 0}, "nominal_atomic_percent": {"In": 21.43, "O": 55.36, "Zn": 23.21}, "method": "One cell of this glass, which learned potentials quenched from the melt and DFT then relaxed. One cell's values scatter about the glass's. Springs kept the hot anions from pairing. So fast a quench leaves more disorder than a real glass has, and the composition may really crystallise or unmix. VASP then calculated the cells in r²SCAN+rVV10 at one k-point, without spin. A cell counts as relaxed if no force is over 0.15 eV/Å. A learned potential proposes how the ions follow a strain or a field, and directions in which it slides are pinned. That can leave one cell's modulus a fifth too high. The moduli are Voigt's averages, an upper bound. Neighbours are counted within 1.32 times the cation's usual distance to its three nearest anions, and their means are over the cations. The mean bond length averages each kind of bond's median. The formation energy is from the elements' crystals and molecules, whose runs had their own cutoff and k-meshes, with no correction. The electrons' responses are plain r²SCAN's. ε∞ is from our DFT code, by perturbation theory on a 3×3×3 mesh, with the cells as VASP had relaxed them. The ions' part of κ is VASP's, with Born charges from a finite field at one k-point. The spectrum is VASP's, of independent electrons on a 3×3×3 mesh, with the empty bands raised by HSE06's shift. Tauc's line is fitted where α is 30,000 to 200,000 per cm, and no gap is given where it ends well below the cells' lowest transitions. The index is at 633 nm, from our DFT code's ε∞, with that spectrum's dispersion.", "check_against_measurements": {"summary": "Against measurements on dense films and bulk glasses of oxides and oxynitrides, this method's mean error, and its root-mean-square error in a change, were: density 1% low and 5% (45 cases); Young's modulus 18% low and 21% (29 cases); index 1% high and 3% (34 cases); dielectric constant κ 3% low and 37% (76 cases); Tauc gap 13% low and 23% (31 cases, and 1 with no value). Over amorphous materials of all sorts, they were 1% high and 2% for 50 bond lengths, and 1% high and 13% for 53 coordination numbers. No formation energy or thermal conductivity was compared. Those cases had ε∞ from VASP's finite field at one k-point, so the index and κ with our DFT code's ε∞ haven't been compared with measurements.", "properties": {"density": {"bar": "met", "least_change_taken_as_resolved": "12%"}, "Young's modulus": {"bar": "missed, with an error in a change of 21% (23% among films), against a bar of 11% and 64% for predicting no change", "least_change_taken_as_resolved": "26%"}, "refractive index": {"bar": "missed, with an error in a change of 4.1% among films, against a bar of 3.5% and 19% for predicting no change", "least_change_taken_as_resolved": "7%"}, "dielectric constant κ": {"bar": "missed, with an error in a change of 37% (45% among films), against a bar of 15% and 90% for predicting no change", "least_change_taken_as_resolved": "57%"}, "mean bond length": {"bar": "missed, with an error in a change of 2.7% among films, against a bar of 2% and 22% for predicting no change", "least_change_taken_as_resolved": "4%"}, "mean coordination number": {"bar": "missed, with an error in a change of 13% (15% among films), against a bar of 10% and 69% for predicting no change", "least_change_taken_as_resolved": "17%"}}}, "atoms_in_the_cell": {"In": 22, "O": 57, "Zn": 24}, "density_g_per_cm3": 6.458, "youngs_modulus_gpa": 113.968, "mean_coordination": 4.87, "mean_bond_length_angstrom": 2.087, "formation_energy_ev_per_atom": -1.678, "static_dielectric_constant": 14.522, "refractive_index": 2.263, "bulk_modulus_gpa": 120.15, "shear_modulus_gpa": 42.465, "electronic_dielectric_constant": 4.623, "hse06_gap_between_levels_at_gamma_ev": 1.95, "failures": [], "structure_from_the_learned_potential": {"cubic_cell_side_angstrom": 10.901, "positions_angstrom": {"In": [[6.336, 2.535, 6.611], [0.824, 5.003, 4.561], [3.932, 6.323, 2.693], [9.463, 8.829, 0.388], [5.964, 0.924, 3.882], [1.929, 6.221, 10.589], [6.894, 8.471, 9.29], [0.475, 9.917, 5.446], [9.344, 0.706, 8.777], [8.896, 7.483, 6.513], [6.252, 9.142, 2.286], [4.815, 3.871, 10.294], [3.987, 0.988, 1.311], [8.87, 6.79, 3.59], [6.316, 3.948, 2.608], [0.97, 8.864, 8.816], [1.983, 1.221, 9.541], [9.009, 10.189, 3.338], [3.904, 8.849, 10.739], [5.935, 8.516, 5.554], [5.397, 0.668, 8.88], [6.763, 6.16, 0.542]], "O": [[1.892, 5.437, 6.45], [1.55, 0.815, 5.587], [10.342, 10.386, 1.488], [7.342, 0.114, 2.246], [8.253, 7.291, 10.449], [7.369, 8.736, 7.224], [0.225, 7.745, 10.587], [2.793, 7.552, 1.269], [7.255, 2.585, 4.257], [3.393, 2.438, 10.793], [4.886, 5.3, 1.193], [1.942, 1.322, 2.143], [3.445, 5.113, 9.314], [9.735, 2.705, 7.974], [1.976, 3.441, 3.881], [2.349, 6.584, 4.044], [1.857, 8.738, 6.72], [9.722, 8.729, 4.804], [9.715, 3.016, 2.086], [4.905, 2.385, 2.647], [9.636, 4.785, 10.774], [6.705, 3.855, 0.363], [0.72, 5.295, 9.01], [1.608, 9.377, 3.475], [5.407, 2.803, 8.537], [2.789, 7.783, 9.257], [7.062, 4.422, 6.515], [5.542, 0.367, 10.899], [7.648, 5.543, 2.385], [10.373, 7.815, 7.919], [1.796, 2.495, 7.748], [1.656, 4.902, 1.254], [0.616, 2.374, 10.662], [8.252, 10.0, 9.942], [3.427, 0.407, 8.184], [10.35, 3.337, 5.274], [4.643, 1.985, 5.485], [10.233, 0.77, 4.028], [10.735, 6.253, 2.836], [4.692, 6.892, 6.505], [7.113, 0.838, 7.584], [7.35, 6.966, 5.079], [8.331, 8.425, 2.266], [5.026, 9.318, 8.853], [2.674, 10.466, 0.216], [10.05, 5.98, 5.514], [6.004, 6.333, 9.309], [8.882, 5.692, 7.93], [7.124, 10.208, 4.729], [4.34, 9.815, 5.656], [5.034, 7.961, 3.557], [8.784, 1.605, 10.615], [0.377, 10.755, 9.295], [5.799, 8.206, 0.494], [4.632, 10.513, 2.783], [4.943, 4.869, 4.021], [9.896, 0.035, 6.809]], "Zn": [[1.909, 3.051, 1.163], [5.931, 5.626, 5.454], [3.483, 9.44, 3.967], [3.816, 3.253, 4.154], [2.812, 7.093, 5.869], [10.595, 3.626, 9.452], [1.127, 1.682, 3.876], [9.806, 6.364, 9.593], [1.283, 7.577, 2.69], [2.242, 4.299, 8.027], [3.582, 9.516, 7.393], [10.339, 1.413, 1.01], [1.394, 10.355, 1.745], [7.41, 0.468, 0.354], [9.196, 2.486, 3.909], [3.086, 1.476, 6.564], [7.074, 5.273, 8.235], [4.269, 6.63, 8.393], [8.511, 3.36, 0.463], [10.605, 4.771, 1.558], [8.079, 10.484, 6.404], [9.213, 4.246, 6.583], [0.125, 1.944, 6.597], [0.358, 6.226, 7.272]]}}, "structure_relaxed_by_dft": {"cubic_cell_side_angstrom": 10.879, "positions_angstrom": {"In": [[6.352, 2.521, 6.574], [0.83, 4.993, 4.552], [3.91, 6.301, 2.68], [9.441, 8.811, 0.389], [5.926, 0.903, 3.886], [1.931, 6.22, 10.568], [6.883, 8.444, 9.271], [0.476, 9.885, 5.441], [9.3, 0.714, 8.75], [8.864, 7.452, 6.524], [6.232, 9.111, 2.287], [4.811, 3.873, 10.271], [3.97, 0.985, 1.305], [8.851, 6.789, 3.593], [6.308, 3.927, 2.615], [0.968, 8.868, 8.815], [1.978, 1.229, 9.522], [8.988, 10.169, 3.328], [3.904, 8.842, 10.713], [5.916, 8.494, 5.551], [5.396, 0.667, 8.853], [6.757, 6.143, 0.546]], "O": [[1.922, 5.413, 6.426], [1.554, 0.797, 5.56], [10.313, 10.363, 1.491], [7.319, 0.119, 2.251], [8.243, 7.275, 10.434], [7.347, 8.721, 7.212], [0.239, 7.743, 10.584], [2.79, 7.555, 1.265], [7.232, 2.56, 4.281], [3.387, 2.439, 10.764], [4.868, 5.297, 1.178], [1.938, 1.313, 2.127], [3.432, 5.102, 9.299], [9.698, 2.711, 7.959], [1.961, 3.431, 3.84], [2.335, 6.571, 4.029], [1.85, 8.708, 6.705], [9.694, 8.711, 4.8], [9.695, 3.012, 2.09], [4.902, 2.367, 2.639], [9.616, 4.781, 10.751], [6.683, 3.834, 0.384], [0.725, 5.302, 8.988], [1.581, 9.356, 3.469], [5.439, 2.81, 8.514], [2.782, 7.774, 9.232], [7.059, 4.411, 6.484], [5.519, 0.356, 10.873], [7.627, 5.532, 2.401], [10.352, 7.813, 7.915], [1.781, 2.482, 7.727], [1.67, 4.919, 1.271], [0.621, 2.384, 10.648], [8.233, 9.981, 9.916], [3.422, 0.407, 8.177], [10.341, 3.337, 5.266], [4.639, 1.974, 5.475], [10.2, 0.775, 4.026], [10.701, 6.242, 2.832], [4.693, 6.881, 6.493], [7.121, 0.829, 7.57], [7.336, 6.951, 5.071], [8.309, 8.404, 2.26], [5.022, 9.297, 8.825], [2.656, 10.447, 0.189], [10.056, 5.98, 5.524], [5.988, 6.302, 9.302], [8.828, 5.694, 7.927], [7.101, 10.172, 4.713], [4.328, 9.809, 5.637], [5.014, 7.934, 3.56], [8.769, 1.599, 10.593], [0.366, 10.758, 9.271], [5.792, 8.186, 0.486], [4.607, 10.475, 2.763], [4.92, 4.848, 4.004], [9.889, 0.041, 6.793]], "Zn": [[1.908, 3.063, 1.177], [5.918, 5.607, 5.428], [3.459, 9.408, 3.954], [3.796, 3.234, 4.14], [2.821, 7.086, 5.842], [10.588, 3.629, 9.425], [1.115, 1.666, 3.854], [9.789, 6.354, 9.564], [1.264, 7.566, 2.671], [2.243, 4.28, 8.004], [3.575, 9.492, 7.379], [10.323, 1.415, 1.017], [1.389, 10.32, 1.727], [7.39, 0.468, 0.36], [9.172, 2.489, 3.918], [3.079, 1.451, 6.538], [7.03, 5.203, 8.23], [4.255, 6.62, 8.374], [8.492, 3.352, 0.442], [10.582, 4.765, 1.554], [8.079, 10.45, 6.373], [9.206, 4.256, 6.582], [0.121, 1.934, 6.576], [0.407, 6.25, 7.251]]}}, "run_times": ["r²SCAN response to a field in our DFT code, 4 runs (101 to 103 atoms): 33 to 46 s each on one H100."]}